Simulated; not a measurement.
{"formula": "Hf2TiInN", "space_group": "P4/mmm", "property": "orbital make-up of the electronic states", "method": {"name": "r²SCAN, with Löwdin's projections of the states", "program": "our DFT code", "known_error": "In our tests on 61 crystals, our DFT code and VASP agreed within 0.05 eV on a centre and 1 point on a share nine times in ten, but another choice of orbitals often changes a share by 10 to 60% of itself, and typically moves a centre by 0.1 eV, or by 0.3 for an early metal's d and 0.7 for a metal's p."}, "notes": ["Our DFT code projects the states on free atoms' orbitals, made orthogonal by Löwdin's method, and our own script averages over energy, so counts and shares are approximate.", "A shell's centre is the mean energy of the middle 80% of its filled states, over all its element's atoms, and its marks are the means around their 10% and 90% points. Its count includes its share of the bonds, so a formally empty shell has one too.", "What a shell has below the lowest energy that is counted, as in the 2s bands of N, O and F, is left out, so its count can be short.", "Energies are from the Fermi level, and states are counted down to −12 eV, or −17 for In 5s. A shell may have gaps between its marks, so its centre is a mean and needn't be a level. Weight in a distant band can pull a mark far out, and the centre too.", "Densities of states are of both spins, and are converged to about 5%, except beside narrow peaks and in dips. Those at the Fermi level are averaged over about 0.1 eV, so beside a steep edge they take in its tail.", "The rest of the states lies in shells that aren't named, such as most elements' outer s, or in no orbital, as between the atoms. Most metals' empty p shells aren't projected on, so their neighbours' counts and shares take in part of that weight.", "These states are calculated without spin–orbit coupling, which would split Hf 5d and In 5p.", "The remaining notes are on the crystal's structure and ground state.", "r²SCAN can give a metal moments that are too large, or that the real one lacks, and can choose the wrong order."], "structure": {"cell": {"a": 4.513, "c": 4.092}, "sites": [["Hf", "2e", 0, 0.5, 0.5], ["Ti", "1a", 0, 0, 0], ["In", "1c", 0.5, 0.5, 0], ["N", "1b", 0, 0, 0.5]], "relaxed_in": "r²SCAN", "starting_structure": "a calculated one from the Alexandria database"}, "values": {"filled_shells": {"Hf 5d": {"electrons_per_atom": 3.0, "centre_eV": -2.72, "lower_mark_eV": -6.5, "upper_mark_eV": -0.5}, "Ti 3d": {"electrons_per_atom": 2.7, "centre_eV": -2.04, "lower_mark_eV": -6.0, "upper_mark_eV": -0.5}, "In 5s": {"electrons_per_atom": 1.1, "centre_eV": -7.11, "lower_mark_eV": -8.3, "upper_mark_eV": -4.9}, "In 5p": {"electrons_per_atom": 2.5, "centre_eV": -3.07, "lower_mark_eV": -5.6, "upper_mark_eV": -2.1}, "N 2p": {"electrons_per_atom": 4.1, "centre_eV": -5.64, "lower_mark_eV": -7.1, "upper_mark_eV": -4.1}}, "states_at_the_fermi_level_per_eV_per_atom": 0.32, "mean_states_per_eV_per_atom_in_ranges_from_the_fermi_level": {"−1.5 to 0 eV": 0.48, "−0.3 to 0 eV": 0.25, "0 to 0.3 eV": 0.85, "0 to 1.5 eV": 0.81}, "shares_at_the_fermi_level_percent": {"Hf 5d": 71, "Ti 3d": 15, "In 5p": 4, "N 2p": 3, "the rest": 7}, "states_at_the_fermi_level_per_eV_per_atom_of_its_element": {"Hf 5d": 0.56, "Ti 3d": 0.23, "In 5s": 0.005, "In 5p": 0.063, "N 2p": 0.052}}, "ground_state": {"method": "r²SCAN", "program": "our DFT code", "energy_above_hull_meV_per_atom": 75, "magnetic_order": "antiferromagnetic"}, "notes_on_the_results": {"notes": ["Within 1.5 eV of the Fermi level the density of states, per eV and atom and averaged over about 0.1 eV, is highest (1.19) at +0.35 eV. It stays above half of that from +0.08 to +0.78 eV. Within 1.5 eV of the Fermi level it is lowest (0.21) at −0.10 eV."]}, "run_times": {"this_property": ["Our DFT code, r²SCAN single point with density of states (10 atoms, 320 k-points, 1,800-point k-mesh for the density of states, spin-polarised): 23 s on 16 vCPUs (AMD EPYC)."]}}